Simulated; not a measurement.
{"formula": "Lu2PuO6", "space_group": "Immm", "property": "refractive index and optical absorption", "method": {"name": "r²SCAN by independent particles, moved to HSE06's gap, without excitons, local fields, phonons or spin–orbit coupling", "program": "dft", "known_error": "We have no test on magnets, and in our tests on 54 other crystals with direct gaps over 1.2 eV, it missed the refractive index measured below the gap by 3% on average."}, "notes": ["Spin–orbit coupling, which is left out, splits a partly filled f shell, and may change the gap and this spectrum markedly.", "r²SCAN puts lutetium's filled 4f level too high, so it may form the valence top here or mix into it, where a real crystal's doesn't.", "The onsets share the error of HSE06's gap. We have no test on such magnets, and in our tests on four magnetic dioxides of actinides HSE06 missed the measured gap by 0.3 eV on average.", "The remaining notes are on the crystal's structure and ground state.", "A partly filled 5f shell has several states in r²SCAN, and a calculation can end in one that is up to 0.1 eV per atom above the lowest, with another gap and another ranking of the magnetic orders.", "r²SCAN puts the filled 5f levels of plutonium too high and the empty ones too low, so the real gap may be much wider than r²SCAN's, as it was by 1.5 to 2 eV in our tests of three dioxides.", "r²SCAN can choose the wrong magnetic order, or give one to a crystal that really has none."], "caution": "Some of these results are doubtful; see the notes after them.", "values": {"refractive_index_at_long_wavelengths": 2.54, "electronic_permittivity": 6.46, "refractive_index_at_589_nm": 2.88, "refractive_index_at_589_nm_by_polarisation": {"along a": 2.79, "along b": 2.77, "along c": 3.08}, "birefringence_at_long_wavelengths": 0.189, "birefringence_at_589_nm": 0.319, "abbe_number": null, "onset_of_direct_absorption_at_1_per_μm_eV": 1.96, "onset_above_band_gap_eV": 0.21, "onset_of_direct_absorption_at_10_per_μm_eV": 2.54, "direct_absorption_at_589_nm_per_μm": 1.8, "efficiency_of_an_ideal_solar_cell_0.5_μm_thick_by_direct_absorption_percent": 20.1}, "structure": {"cell": {"a": 3.815, "b": 5.247, "c": 10.774}, "sites": [["Lu", "4i", 0, 0, 0.3353], ["Pu", "2a", 0, 0, 0], ["O", "4h", 0, 0.2643, 0.5], ["O", "8l", 0, 0.2446, 0.1582]], "relaxed_in": "r²SCAN", "starting_structure": "a guess, made by putting other elements into a structure that a learned potential had relaxed, and scaling its cell"}, "ground_state": {"method": "r²SCAN", "program": "dft", "energy_above_hull_meV_per_atom": 45, "magnetic_order": "antiferromagnetic", "kind_of_order_is_decided_in_this_method": false}, "notes_on_the_results": {"notes": ["Every transition is moved up by 1.30 eV, which makes the least direct gap 1.85 eV, as in HSE06. The band gap in HSE06 is 1.75 eV, and without phonons nothing is absorbed between the two.", "The transition across r²SCAN's least direct gap is forbidden or nearly so: its Kane energy 2|p|²/m is under 0.01 eV. No transition at that point up to 3.0 eV higher has a mean Kane energy of 1 eV.", "Some polarisation reaches 1 per μm at 1.90 eV, and at 2.05 eV all of them do, a spread of 0.15 eV. By axis, it is first reached at 1.90 eV along a, 1.96 eV along b and 2.04 eV along c.", "Up to 9 eV, the mean ε₂, smoothed by 0.1 eV, has peaks of 3.4 at 2.7 eV, 5.9 at 3.4 eV, 6.3 at 4.2 eV and 2.4 at 8.1 eV.", "Light of 589 nm lies above the direct gap, so the index there is the real part of a complex one, which we haven't tested and which can change fast with the wavelength. The mean index rises by 0.4401 from 656 to 486 nm, for an Abbe number of 4.3, which doesn't count, since the crystal absorbs at or near those wavelengths.", "Sunlight (AM1.5G) offers 21.1 mA/cm² above the band gap of 1.75 eV, of which a film 500 nm thick on a mirror, with no reflection at its front, absorbs 15.2 by direct transitions. With only the radiative loss of a perfect absorber with that gap, a film's efficiency would be 20.1%. That is as uncertain as the absorption near the edge.", "The shift exceeds the gap that it corrects, so the strength of the absorption near the edge is uncertain. Where that absorption is strong, the index is uncertain too, even at long wavelengths. In a magnet one shift for all transitions is crude, and those within an ion's own shell, which colour many such crystals, are missing. With Pu, spin–orbit coupling could lower the edge by anything from almost nothing to about 1.2 eV, and no value from this spectrum is corrected for that. If p, d or f levels of Pu form a band edge, spin–orbit coupling mixes them, which can brighten a weak or forbidden transition, though not one that parity forbids, and can shrink the spread between polarisations. r²SCAN misplaces the f levels of Pu, so the transitions from or to them are unreliable.", "The order of its spins splits polarisations that the given structure makes alike, so the spread of the onsets is unsure, and the birefringence may owe something to that order.", "The remaining notes are on the crystal's structure and ground state.", "The ground state's moments on plutonium are the spins alone, without the orbital moments that spin–orbit coupling brings. The real moments on plutonium, and their order, may be quite different, or they may vanish.", "The magnetic order is undecided, since the lowest states are too close to rank with confidence.", "The gap depends on the order: in r²SCAN and on the same k-points, another state, with a net moment of 2.0 μB per formula unit, has a gap that is 0.21 eV narrower."]}, "run_times": {"this_property": ["HSE06 single point with band energies (18 atoms, 36 k-points, bands at 5 k-points, spin-polarised): 3.9 min on 16 vCPUs (AMD EPYC).", "PBEsol+U single point, 6 runs (18 atoms, 16 k-points, spin-polarised): 14 to 32 s each on 4 vCPUs (Intel Xeon), summing to 2.2 min.", "PBEsol+U search for the lowest filling of the orbitals (18 atoms, 16 k-points, spin-polarised, light settings): 2.2 min on 4 vCPUs (Intel Xeon).", "HSE06 single point (18 atoms, 36 k-points, spin-polarised): 4.9 min on 16 vCPUs (AMD EPYC).", "r²SCAN single point with independent-particle optics, 2 runs (18 atoms, 240 k-points, spin-polarised): 60 s (1 k-point for the optics, 67 empty bands) and 37 min (94 empty bands, k·p interpolation between the k-points) on 16 vCPUs (Intel Xeon).", "Together these used 13 vCPU-hours."]}}